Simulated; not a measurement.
{"reaction": "TaCl4(OtBu) → TaCl4 + OtBu", "what": "Loss of OtBu from (tert-butoxo)tetrachlorotantalum as a radical, in the gas", "ligands": {"OtBu": "tert-butoxo"}, "about": "Each species is calculated as one uncharged molecule in vacuum, in its lowest form found, whatever its form in a real solid, liquid or vapour. Molecules are chosen to fill series, and some have never been made.", "series": ["Loss of X from TaCl4X as a radical, in the gas", "Loss of OtBu from Ta(OtBu)Z4 as a radical, in the gas"], "method": {"program": "The DFT code, in Gaussian basis sets, with all electrons and scalar relativity (X2C).", "structures": "Shapes, conformers and spins were searched with the learned potential OrbMol-v2. The lowest few of each spin were then relaxed in PBE0-D3(BJ), which also gave the harmonic vibrations. That used x2c-TZVPPall on C and H, and the energies' basis on other atoms.", "energies": "Single points on those structures, each with a search for lower electronic states, in x2c-TZVPPall (quadruple zeta from K on) with added diffuse functions, and with no counterpoise correction. Open shells are unrestricted, and so is a singlet where that lowers it. Each species has the spin that is lowest in ωB97M-V, which is the main method. ωB97M(2) is a double hybrid. Its second-order term can fail badly for a partly filled d shell, above all in the first row.", "CCSD(T)": "On restricted Hartree–Fock orbitals, in x2c-TZVPPall, plus MP2's change on going to x2c-QZVPPall with added diffuse functions. Hf to Hg instead have cc-pwCVTZ-PP and cc-pwCVQZ-PP, with core potentials. The valence is correlated, with any shells just under it, and the rest is frozen. It isn't extrapolated to a complete basis.", "thermal_terms": "An ideal gas at 1 bar, of rigid rotors with PBE0-D3(BJ)'s unscaled harmonic vibrations. The entropy of modes under about 100 cm⁻¹ is damped by Grimme's formula. Only one conformer counts, so entropies and free energies of floppy molecules are rough. All the methods share these terms, and the spin–orbit shift.", "charges_and_bond_orders": "Intrinsic charges and spin populations come from the DFT code's own form of intrinsic atomic orbitals, and bond orders are Wiberg–Mayer indices in similar orbitals.", "spin_orbit_coupling": "Its shift is that of self-consistent two-component PBE0, in a triple-zeta basis with spin–orbit core potentials on heavy atoms. A light degenerate radical has its first-order lowering instead, and a free F, Cl or Br atom has its hydride's shift plus that lowering (an atom's from the DFT code's built-in PBE atom)."}, "check_against_measurements": "This reaction counts as unchecked, as the check had too few cases like it. On 30 measured transition metals' bond enthalpies (nearly all to F, Cl or methyl, and none of them to Zr or Hf), ωB97M-V is off by a mean of 18 kJ/mol (4.8%), and passes the marks that were set beforehand.", "check_of_the_search": "Of 139 random reactions that were searched again, with 2.5 times the effort and other random starts, 0 of 263 species and 2 of 32 saddles came out over 4 kJ/mol lower. The largest fall in a barrier was 41 kJ/mol (13%). The reaction enthalpies moved by a mean of 0.1 kJ/mol (0.04%). That leaves out 1 whose repeat hadn't ended.", "products_less_reactants": {"enthalpy_at_298_K_kJ_per_mol": {"ωB97M-V": 395.9, "PBE0-D3(BJ)": 391.8, "r²SCAN-D4": 395.5, "ωB97M(2)": 417.3, "CCSD(T)": 420.7}, "agreement": "The 5 values agree on its sign. They span 29 kJ/mol, or 7% of ωB97M-V's.", "its_parts_kJ_per_mol": {"ωB97M-V electronic energy": 409.4, "spin–orbit shift": -3.7, "PBE0-D3(BJ) zero-point energy": -10.3, "heating to 298 K": 0.5}, "PBE0-D3(BJ)_entropy_at_298_K_J_per_mol_K": 184, "ωB97M-V_Gibbs_energy_at_1_bar_kJ_per_mol": {"298 K": 341, "500 K": 302, "700 K": 263}, "D3(BJ)_dispersion's_part_of_PBE0's_value_kJ_per_mol": 20.4}, "the_broken_bond_in_PBE0-D3(BJ)": {"ligand": "OtBu", "distances_Å": {"Ta–O": 1.794}, "bond_order": 1.28, "relaxed_force_constant_N_per_m": 541, "ligand's_intrinsic_charge_e": -0.1, "ligand's_Bader_charge_e": -0.41, "electronic_energy_to_part_the_unrelaxed_fragments_kJ_per_mol": 519, "their_relaxation_afterwards_kJ_per_mol": {"the rest": -104, "the ligand": -9}}, "ceilings_on_the_rate": {"method": "A rough ceiling, as no path was searched: the equilibrium constant, times the rate at which the two products would rejoin if every collision of hard spheres 5 Å across did so, and at most kT/h. A barrier to rejoining, a change of spin or the need to line up makes the real rate lower, perhaps by powers of ten. It's the forward rate alone, in the high-pressure limit, so a small molecule at a reactor's pressure can be far slower, and a surface far faster. The rates aren't checked against measurements, and an error of 10 kJ/mol changes one 8-fold at 300 °C. The methods share their entropies, whose error can be tenfold too, and isn't in the spread.", "200 °C": {"log10_of_the_rate_per_s": {"ωB97M-V": -24.2, "PBE0-D3(BJ)": -23.7, "r²SCAN-D4": -24.1, "ωB97M(2)": -26.5, "CCSD(T)": -26.9}, "spread_across_methods_in_powers_of_ten": 3.2, "in_ωB97M-V": {"set_by": "the products' parting", "ΔH_kJ_per_mol": 394, "log10_of_the_prefactor_of_exp(−ΔH/RT)_per_s": 19.3}}, "300 °C": {"log10_of_the_rate_per_s": {"ωB97M-V": -16.5, "PBE0-D3(BJ)": -16.2, "r²SCAN-D4": -16.5, "ωB97M(2)": -18.5, "CCSD(T)": -18.8}, "spread_across_methods_in_powers_of_ten": 2.6, "in_ωB97M-V": {"set_by": "the products' parting", "ΔH_kJ_per_mol": 393, "log10_of_the_prefactor_of_exp(−ΔH/RT)_per_s": 19.3}}, "400 °C": {"log10_of_the_rate_per_s": {"ωB97M-V": -11.2, "PBE0-D3(BJ)": -10.9, "r²SCAN-D4": -11.1, "ωB97M(2)": -12.8, "CCSD(T)": -13.1}, "spread_across_methods_in_powers_of_ten": 2.2, "in_ωB97M-V": {"set_by": "the products' parting", "ΔH_kJ_per_mol": 392, "log10_of_the_prefactor_of_exp(−ΔH/RT)_per_s": 19.2}}}, "species": [{"species": "TaCl4(OtBu)", "name": "(tert-butoxo)tetrachlorotantalum", "formula": "C4H9Cl4OTa", "spin": "singlet", "starts_relaxed": {"by the learned potential": 32, "by DFT, until clearly higher": 3}, "in_PBE0-D3(BJ)": {"bonds_to_the_centre": [{"ligand": "Cl", "count": 2, "distances_Å": {"Ta–Cl": 2.299}, "bond_order": 0.96, "relaxed_force_constant_N_per_m": 220, "ligand's_intrinsic_charge_e": -0.31}, {"ligand": "Cl", "count": 1, "distances_Å": {"Ta–Cl": 2.331}, "bond_order": 0.89, "relaxed_force_constant_N_per_m": 210, "ligand's_intrinsic_charge_e": -0.35}, {"ligand": "Cl", "count": 1, "distances_Å": {"Ta–Cl": 2.344}, "bond_order": 0.86, "relaxed_force_constant_N_per_m": 194, "ligand's_intrinsic_charge_e": -0.37}, {"ligand": "OtBu", "count": 1, "distances_Å": {"Ta–O": 1.794}, "bond_order": 1.28, "relaxed_force_constant_N_per_m": 541, "ligand's_intrinsic_charge_e": -0.1}], "angles_degrees": {"Cl–Ta–Cl": [88, 89, 133, 170], "Cl–Ta–O": [94, 96, 114]}, "centre's_charge_e": {"intrinsic": 1.44, "Bader": 2.72}, "dipole_moment_D": 4.89, "highest_filled_level_eV": -8.38, "orbital_gap_eV": 5.32, "zero_point_energy_kJ_per_mol": 344.1, "entropy_at_298_K_J_per_mol_K": 521, "strongest_harmonic_infrared_bands_[cm⁻¹,km/mol]": [[355, 170], [390, 147], [1068, 624], [1191, 125], [1399, 53]], "atoms_Å": "Ta 0.000 0.000 0.000; Cl 0.166 0.219 -2.283; Cl -2.303 -0.256 -0.255; Cl -0.415 1.508 1.686; Cl 2.257 0.620 0.128; C 1.904 -3.297 -0.062; C 0.937 -2.887 1.030; C 1.649 -2.558 2.327; C -0.171 -3.901 1.225; O 0.300 -1.669 0.586; H 1.374 -3.479 -0.997; H 2.651 -2.519 -0.225; H 2.417 -4.215 0.229; H 2.152 -3.450 2.704; H 2.394 -1.778 2.169; H 0.937 -2.219 3.081; H 0.256 -4.847 1.562; H -0.704 -4.074 0.290; H -0.883 -3.555 1.975"}}, {"species": "TaCl4", "name": "tantalum tetrachloride", "formula": "Cl4Ta", "spin": "doublet", "⟨S²⟩_in_ωB97M-V": 0.752, "starts_relaxed": {"by the learned potential": 16, "by DFT, until clearly higher": 5}, "in_PBE0-D3(BJ)": {"bonds_to_the_centre": [{"ligand": "Cl", "count": 4, "distances_Å": {"Ta–Cl": 2.266}, "bond_order": 1.06, "relaxed_force_constant_N_per_m": 278, "ligand's_intrinsic_charge_e": -0.29}], "angles_degrees": {"Cl–Ta–Cl": [103, 124]}, "centre's_charge_e": {"intrinsic": 1.15, "Bader": 2.23}, "centre's_intrinsic_spin_population": 0.91, "dipole_moment_D": 0.0, "highest_filled_level_eV": -5.84, "orbital_gap_eV": 2.72, "zero_point_energy_kJ_per_mol": 12.6, "entropy_at_298_K_J_per_mol_K": 382, "strongest_harmonic_infrared_bands_[cm⁻¹,km/mol]": [[107, 7], [392, 58], [406, 204]], "atoms_Å": "Ta 0.000 0.000 0.000; Cl 0.661 -1.938 -0.971; Cl 1.082 1.975 -0.246; Cl 0.254 -0.437 2.209; Cl -1.998 0.399 -0.992"}}, {"species": "OtBu", "name": "tert-butoxyl radical", "formula": "C4H9O", "smiles": "CC(C)(C)[O]", "spin": "doublet", "⟨S²⟩_in_ωB97M-V": 0.754}], "run_times": ["search over shapes, conformers and spins, with the learned potential OrbMol-v2, 3 runs (5 to 19 atoms): 17 to 183 s each on 4 vCPUs (AMD EPYC, Intel Xeon).", "PBE0-D3(BJ) relaxations and vibrations, in the DFT code (19 atoms): 505 s on 16 vCPUs (AMD EPYC).", "single points in four functionals, with PBE0's charges and bond orders, in the DFT code (19 atoms): 145 s on 16 vCPUs (AMD EPYC).", "PBE0-D3(BJ) relaxations and vibrations, in the DFT code, 2 runs (5 to 14 atoms): 50 to 1,761 s each on 4 vCPUs (AMD EPYC).", "single points in four functionals, with PBE0's charges and bond orders, in the DFT code, 2 runs (5 to 14 atoms): 85 to 140 s each on 4 vCPUs (AMD EPYC).", "PBE0 single points without and with spin–orbit coupling, in the DFT code (19 atoms): 46 s on 8 vCPUs (AMD EPYC).", "CCSD(T) in a triple-zeta basis, and MP2 in a quadruple-zeta one, in the DFT code (19 atoms): 33 s on one H200.", "PBE0 single points without and with spin–orbit coupling, in the DFT code, 2 runs (5 to 14 atoms): 47 to 50 s each on 4 vCPUs (AMD EPYC).", "CCSD(T) in a triple-zeta basis, and MP2 in a quadruple-zeta one, in the DFT code, 2 runs (5 to 14 atoms): 158 to 214 s each on 16 vCPUs (AMD EPYC).", "PBE0-D3(BJ) single points of the two unrelaxed fragments, in the DFT code (5 atoms): 24 s on 8 vCPUs (AMD EPYC)."]}